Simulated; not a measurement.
{"formula": "KNa2YSi6O15", "space_group": "Imma", "property": "point defect", "of": {"defect": "Mg on Na's site"}, "method": {"name": "HSE06 supercell at one k-point, with the atoms held where r²SCAN left them after a search in PBEsol, and corrected for its size", "program": "VASP 6.6.1, with our DFT code for the band gap and the permittivities, and pydefect 0.10.1 for the correction"}, "notes": ["Charges from +1 to −1 were calculated, in a supercell of 100 atoms whose images lie 10.1 Å apart. There, at one mean-value k-point, away from Γ, VASP relaxed eleven defect structures with PBEsol, and then, with r²SCAN, the best at each charge that the defect held. A relaxation stops, often at its first step in the second functional, once it is predicted to gain under 4 meV more in the first or 8 meV in the second, and that gain is counted. One that runs out of steps may have up to 50 meV left. The size correction (after Kumagai and Oba) uses a static permittivity of 5.8 to 7.6 by axis.", "Only the nearest neighbours are listed, so longer bonds may be left out.", "The remaining notes are on the crystal's structure and ground state.", "The gap in r²SCAN is typically 20 to 30% too narrow, by our tests."], "caution": "Some of these results are doubtful; see the notes after them.", "values": {"host_band_gap_eV": 6.71, "stable_charges": [1, 0], "further_charges_may_be_stable": true, "transition_levels": [{"charges": "+1/0", "above_valence_band_eV": null, "below_conduction_band_eV": null}]}, "structure": {"cell": {"a": 8.567, "b": 14.973, "c": 10.611}, "sites": [["K", "4e", 0, 0.25, 0.1803], ["Na", "8g", 0.25, 0.508, 0.25], ["Y", "4a", 0, 0, 0], ["Si", "8h", 0, 0.15, 0.7154], ["Si", "16j", 0.1722, 0.1456, 0.4686], ["O", "4e", 0, 0.25, 0.7749], ["O", "8h", 0, 0.0724, 0.8163], ["O", "8h", 0, 0.1202, 0.408], ["O", "8i", 0.2043, 0.25, 0.429], ["O", "16j", 0.1526, 0.1391, 0.6218], ["O", "16j", 0.1906, 0.0862, 0.0847]], "relaxed_in": "r²SCAN", "starting_structure": "a calculated one from the Materials Project"}, "ground_state": {"method": "r²SCAN", "program": "our DFT code", "energy_above_hull_meV_per_atom": 0, "magnetic_order": "none"}, "notes_on_the_results": {"notes": ["VASP then ran HSE06 on two of the defect's structures and on the perfect cell, with the atoms held. Those are the states that were stable in r²SCAN or might become so, and the hybrid hasn't tested any other charge. The valence-band top is the perfect cell's highest level, moved by r²SCAN's step from its k-point to the true top, and the gap of 6.7 eV is HSE06's by our DFT code.", "As the Fermi level rises through the gap, the defect's charge goes from +1 to 0. (+1/0) isn't settled: at a charge of 0, the study in r²SCAN, with self-interaction taken out, traps its electron, and the hybrid binds it less than that study does, and by under 0.6 eV if at all, on a structure from that study. It isn't known whether the defect can turn negative.", "Counting from the valence-band top, the study from r²SCAN's energies, in the same gap, has (+1/0) at 5.97 eV. That study's energy at a charge of 0 isn't plain r²SCAN's, whose self-interaction tends to spread a carrier. The trapped electron's energy is taken from its orbital, as calculated in the same structure without that carrier. Not all of that study's levels are settled.", "At a charge of +1, it has 6 O at 2.07 to 2.38 Å, where Na had 6 O at 2.31 to 2.53 Å.", "With self-interaction taken out, the study in r²SCAN traps an electron 0.74 eV from the conduction-band bottom, at a charge of 0. Methods can differ by half an eV or more on such a carrier, even on one structure.", "At a charge of −1 the extra electrons spread widely from each of the search's usual starting structures that settled in PBEsol, whose conduction band lies too low. So four distorted starting structures were relaxed again at a k-point where that band lies 0.82 eV higher. The lowest structure that kept those electrons localised was relaxed in r²SCAN at the usual k-point, and kept them there too.", "These further numbers aren't settled. A state at a charge of 0 isn't counted, since a carrier is bound less than in r²SCAN with its self-interaction taken out. If it is counted, then by HSE06's own states, at +1 and 0, (+1/0) lies 0.23 eV inside the conduction band.", "No starting structure put a second electron into the first one's distortion, so a state with two may lie lower than any here, which would deepen its level or add one.", "HSE06 often makes so wide a gap too narrow, by a few tenths of an eV or, in the widest, by over 2 eV, so levels may lie further from one edge or both than is given, and one just inside the true gap may be missed."], "on_the_method": {"known_error": "Twenty donors' levels were 0.13 eV from measured ones on average, but the eight deeper than 0.1 eV were 0.3 off and the worst 1.2."}}, "run_times": {"this_property": ["Our DFT code, r²SCAN single point (50 atoms, 16 k-points): 23 s on 4 vCPUs (AMD EPYC).", "Our DFT code, HSE06 single point with band energies (50 atoms, 16 k-points, bands at 2 k-points): 3.1 min on 32 vCPUs (AMD EPYC).", "Our DFT code, r²SCAN single point with band energies (50 atoms, 36 k-points, bands at 4 k-points): 26 s on 16 vCPUs (AMD EPYC).", "Our DFT code, r²SCAN DFPT Γ-point phonons, permittivity and Born charges with their ground state (50 atoms, 16 k-points, further k-points of its own for the field's response): 2.2 min on 16 vCPUs (AMD EPYC).", "pydefect, finite-size charge corrections, 16 runs: 2 to 3 s each on 4 vCPUs, summing to 42 s.", "Its runs, timed or not, include those on the perfect crystal, and the semilocal search for the defect's structures."]}}